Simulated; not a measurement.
{"formula": "Ca2Pt2GaSn3", "space_group": "Cm", "property": "relaxed structure and formation energy", "method": {"name": "r²SCAN", "program": "our DFT code", "known_error": "On alloys and other crystals with few anions or none in our tests, it missed measured formation enthalpies by 0.05 eV per atom and volumes by 1.5% on average. Its competing phases and elements may have used any of our builds. Put on one zero, their energies agreed within 0.13 meV per atom in nine of ten, but about one magnetic run in fifty ended in another state."}, "notes": ["A learned potential took the relaxation's first steps, and DFT finished it. No distortion of lower symmetry was looked for, except any that an order of spins or orbitals brings, so the crystal may be unstable against one.", "The values with spin–orbit coupling rest on a further run, with no atom moved. All the others leave it out. In our tests on six compounds, our DFT code and VASP differed by 0.01 eV per atom on average in the coupling's effect on the formation energy.", "The hull is built from a list of measured and predicted phases of these elements, in the same method. Most of those were relaxed by a learned potential and then loosely by DFT, which in a few left the potential's cell as it was.", "In our tests the cohesive energies of 22 transition metals missed by 0.4 eV per atom on average, and a compound carries its elements' errors in proportion.", "The states at the Fermi level are averaged over about 0.1 eV.", "A label such as Ca1 counts that element's sites, in the structure's order.", "The formation energy is relative to fcc Ca, fcc Pt, α-Ga and grey Sn.", "Our list of phases has no other structure of this formula, so none was compared.", "r²SCAN puts grey tin, the reference for Sn, about 0.1 eV per atom too far below white tin, the metal (against the real difference in Mehl et al., arXiv:2010.07168). So a metal's formation energy can be about 0.1 eV too high for each Sn atom, as our fit to measured intermetallics also finds, with a wide scatter. That changes its energy above the hull only where elemental Sn is a competing phase."], "values": {"formation_energy_eV_per_atom": -0.794, "energy_above_hull_meV_per_atom": 7, "cohesive_energy_eV_per_atom": 4.31, "band_gap_eV": 0.0, "states_at_fermi_level_per_eV_per_atom": 0.34, "unenhanced_sommerfeld_coefficient_mJ_per_K2_per_mol_of_atoms": 0.8, "density_g_per_cm3": 8.48, "volume_Å3_per_atom": 21.93, "magnetic_order": "none", "formation_energy_with_spin_orbit_eV_per_atom": -0.78, "band_gap_with_spin_orbit_eV": 0.0, "states_at_fermi_level_with_spin_orbit_per_eV_per_atom": 0.32, "dimensions_of_bonding": 3, "is_polar": true, "nearest_neighbours_Å": {"Pt–Ga": 2.64, "Pt–Sn": 2.73, "Ca–Pt": 2.97}, "neighbours": {"Ca1": "3 Pt (1 at 2.97 and 2 at 3.29 Å), 7 Sn at 3.16 to 3.52 Å, 3 Ga (1 at 3.34 and 2 at 3.58 Å) and 1 Ca at 3.84 Å", "Ca2": "3 Pt (1 at 3.09 and 2 at 3.21 Å), 2 Ga at 3.13 Å, 8 Sn at 3.31 to 3.63 Å and 1 Ca at 3.84 Å [1 more Pt at 3.73 Å]", "Pt1": "2 Ga at 2.65 Å, 4 Sn (1 at 2.73, 2 at 2.78 and 1 at 2.79 Å) and 3 Ca (1 at 2.97 and 2 at 3.29 Å)", "Pt2": "1 Ga at 2.64 Å, 5 Sn (2 at 2.77 and 3 at 2.78 Å) and 3 Ca (1 at 3.09 and 2 at 3.21 Å)", "Ga": "3 Pt (1 at 2.64 and 2 at 2.65 Å), 4 Sn (1 at 2.95, 1 at 3.22 and 2 at 3.24 Å) and 5 Ca (2 at 3.13, 1 at 3.34 and 2 at 3.58 Å)", "Sn1": "3 Pt (2 at 2.78 and 1 at 2.79 Å), 4 Sn (1 at 3.04, 1 at 3.14 and 2 at 3.30 Å) and 5 Ca (2 at 3.20, 1 at 3.50 and 2 at 3.63 Å)", "Sn2": "3 Pt (1 at 2.73 and 2 at 2.77 Å), 1 Sn at 3.04 Å, 5 Ca (2 at 3.16, 2 at 3.43 and 1 at 3.44 Å) and 3 Ga (1 at 3.22 and 2 at 3.24 Å)", "Sn3": "3 Pt at 2.78 Å, 1 Ga at 2.95 Å, 3 Sn (1 at 3.14 and 2 at 3.30 Å) and 5 Ca (2 at 3.31, 2 at 3.46 and 1 at 3.52 Å)"}, "lowest_mixture_of_other_formulas": [{"formula": "CaPtGaSn", "space_group": "Cmc2_1", "share_of_atoms": 0.5, "formation_energy_eV_per_atom": -0.829, "structure_is_from": "OQMD"}, {"formula": "Ca2Pt3Sn5", "space_group": "Pnma", "share_of_atoms": 0.312, "formation_energy_eV_per_atom": -0.773, "structure_is_from": "the Materials Project"}, {"formula": "CaSn2", "space_group": "R-3m", "share_of_atoms": 0.094, "formation_energy_eV_per_atom": -0.548, "structure_is_by_analogy": true}, {"formula": "CaPtSn", "space_group": "Pnma", "share_of_atoms": 0.094, "formation_energy_eV_per_atom": -1.0, "structure_is_from": "the Materials Project"}], "energy_above_that_mixture_meV_per_atom": 7}, "structure": {"cell": {"a": 10.858, "b": 4.376, "c": 7.384, "beta": 90.15}, "sites": [["Ca", "2a", 0, 0, 0], ["Ca", "2a", 0.1426, 0, 0.524], ["Pt", "2a", 0.2732, 0, 0.991], ["Pt", "2a", 0.858, 0, 0.5056], ["Ga", "2a", 0.7232, 0, 0.8025], ["Sn", "2a", 0.4251, 0, 0.2964], ["Sn", "2a", 0.4336, 0, 0.7075], ["Sn", "2a", 0.7066, 0, 0.2007]], "relaxed_in": "r²SCAN", "before_relaxation": {"source": "a calculated one from the Open Quantum Materials Database", "space_group": "Cm", "cell": {"a": 10.953, "b": 4.385, "c": 7.517, "beta": 90.31}, "sites": [["Ca", "2a", 0, 0, 0], ["Ca", "2a", 0.141, 0, 0.5239], ["Pt", "2a", 0.2737, 0, 0.9916], ["Pt", "2a", 0.8565, 0, 0.5076], ["Ga", "2a", 0.7207, 0, 0.8024], ["Sn", "2a", 0.4249, 0, 0.2971], ["Sn", "2a", 0.4331, 0, 0.709], ["Sn", "2a", 0.7063, 0, 0.2031]]}}, "notes_on_the_results": {"notes": ["The relaxed crystal is itself among the listed phases, one from OQMD.", "No moments survive from a start with parallel spins."]}, "run_times": {"relaxation_and_ground_state": ["The learned potential PET-MAD, first guess at the structure, which DFT may not use (8 atoms): 11 s on 4 vCPUs (Intel Xeon).", "Our DFT code, r²SCAN single point, 3 runs (8 atoms): from 13 s (60 k-points, spin-polarised) to 26 s (200 k-points, spin-polarised, light settings) on 4 vCPUs (Intel Xeon), summing to 53 s.", "Our DFT code, r²SCAN single point (8 atoms, 540 k-points): 15 s on 16 vCPUs (AMD EPYC).", "Our DFT code, r²SCAN relaxation, 2 runs (8 atoms): 16 s (240 k-points, 6 steps) and 21 s (540 k-points, 5 steps) on 16 vCPUs (AMD EPYC).", "Our DFT code, r²SCAN single point with band energies (8 atoms, 288 k-points, bands at 353 k-points): 19 s on 16 vCPUs (AMD EPYC).", "Our DFT code, r²SCAN single point with density of states (8 atoms, 108 k-points, 864-point k-mesh for the density of states): 17 s on 16 vCPUs (AMD EPYC).", "Our DFT code, r²SCAN+SOC single point with density of states (8 atoms, 108 k-points, 864-point k-mesh for the density of states): 42 s on 16 vCPUs (AMD EPYC).", "Together these used 39 vCPU-minutes."]}}